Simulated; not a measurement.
{"formula": "YRhAs", "space_group": "Pnma", "property": "relaxed structure and formation energy", "method": {"name": "r²SCAN", "program": "dft", "known_error": "On compounds other than oxides and halides in our tests, it missed measured formation enthalpies by 0.06 eV per atom and volumes by 1.6% on average. Its competing phases and elements may have used any of our builds. Put on one zero, their energies agreed within 0.13 meV per atom in nine of ten, but about one magnetic run in fifty ended in another state."}, "notes": ["A learned potential took the relaxation's first steps, and DFT finished it. No distortion of lower symmetry was looked for, except any that an order of spins or orbitals brings, so the crystal may be unstable against one.", "The hull is built from a list of measured and predicted phases of these elements, in the same method. Most of those were relaxed by a learned potential and then loosely by DFT, which in a few left the potential's cell as it was.", "In our tests the cohesive energies of 22 transition metals missed by 0.4 eV per atom on average, and a compound carries its elements' errors in proportion.", "The states at the Fermi level are averaged over about 0.1 eV.", "The formation energy is relative to hcp Y (ferromagnetic in r²SCAN, unlike the real metal; the moments lower that metal by about 40 meV per Y atom), fcc Rh and black As (not its usual form)."], "values": {"formation_energy_eV_per_atom": -1.23, "energy_above_hull_meV_per_atom": 41, "cohesive_energy_eV_per_atom": 5.37, "band_gap_eV": 0.0, "states_at_fermi_level_per_eV_per_atom": 0.67, "unenhanced_sommerfeld_coefficient_mJ_per_K2_per_mol_of_atoms": 1.58, "density_g_per_cm3": 8.02, "volume_Å3_per_atom": 18.4, "magnetic_order": "none", "dimensions_of_bonding": 3, "is_polar": false, "nearest_neighbours_Å": {"Rh–As": 2.54, "Y–As": 2.92}, "neighbours": {"Y": "5 As (1 at 2.92, 2 at 2.94 and 2 at 2.96 Å), 6 Rh at 3.02 to 3.22 Å and 4 Y (2 at 3.56 and 2 at 3.60 Å) [1 more As at 3.69 Å]", "Rh": "4 As (2 at 2.54, 1 at 2.62 and 1 at 2.65 Å), 6 Y at 3.02 to 3.22 Å and 2 Rh at 3.09 Å [RhAs₄ tetrahedron, angles 100 to 116°]", "As": "4 Rh (2 at 2.54, 1 at 2.62 and 1 at 2.65 Å) and 5 Y (1 at 2.92, 2 at 2.94 and 2 at 2.96 Å)"}, "lowest_mixture_of_other_formulas": [{"formula": "Y3Rh7As4", "space_group": "C2/m", "share_of_atoms": 0.518, "formation_energy_eV_per_atom": -0.99, "structure_is_from": "Alexandria"}, {"formula": "YAs", "space_group": "Fm-3m", "share_of_atoms": 0.37, "formation_energy_eV_per_atom": -1.816, "structure_is_from": "the Materials Project"}, {"formula": "YRh2", "space_group": "Fd-3m", "share_of_atoms": 0.111, "formation_energy_eV_per_atom": -0.774, "structure_is_from": "the Materials Project"}], "energy_above_that_mixture_meV_per_atom": 41}, "structure": {"cell": {"a": 6.87, "b": 4.154, "c": 7.736}, "sites": [["Y", "4c", 0.0208, 0.25, 0.1893], ["Rh", "4c", 0.1514, 0.25, 0.5622], ["As", "4c", 0.2741, 0.25, 0.8863]], "relaxed_in": "r²SCAN", "before_relaxation": {"source": "a calculated one from the Open Quantum Materials Database", "space_group": "Pnma", "cell": {"a": 6.876, "b": 4.171, "c": 7.79}, "sites": [["Y", "4c", 0.0215, 0.25, 0.1878], ["Rh", "4c", 0.1522, 0.25, 0.5621], ["As", "4c", 0.2741, 0.25, 0.8848]]}}, "notes_on_the_results": {"notes": ["Through its 5 As, Y shares edges with 6 Y and 6 Rh, and corners with 8 Y (Y–As–Y 135 to 136°) and 8 Rh. Through its 4 As, Rh shares edges with 6 Y and 2 Rh, and corners with 8 Y and 8 Rh (Rh–As–Rh 110 to 125°).", "Learned potentials relaxed some other structures of this formula and put them higher, and DFT didn't calculate them, so one may still be lower. The nearest are in space groups I4_1md and P6_3/mmc, and are estimated to lie about 25 and 35 meV per atom higher.", "The relaxed crystal is itself among the listed phases, one built by analogy with a form of CeRhAs.", "No lower state came from starting with parallel or opposed spins."]}, "run_times": {"relaxation_and_ground_state": ["The learned potential PET-MAD, first guess at the structure, which DFT may not use (12 atoms): 14 s on 4 vCPUs (AMD EPYC).", "r²SCAN single point, 7 runs (12 atoms): from 8 s (144 k-points, light settings) to 29 s (144 k-points, spin-polarised, light settings) on 4 vCPUs (AMD EPYC), summing to 2.4 min.", "r²SCAN single point, 4 runs: from 9 s (12 atoms, 420 k-points) to 18 s (24 atoms, 72 k-points, spin-polarised, light settings) on 16 vCPUs, summing to 54 s.", "r²SCAN relaxation (12 atoms, 200 k-points, 5 steps): 13 s on 16 vCPUs (AMD EPYC).", "r²SCAN single point with band energies (12 atoms, 224 k-points, bands at 198 k-points): 10 s on 16 vCPUs (AMD EPYC).", "Together these used 31 vCPU-minutes."]}}